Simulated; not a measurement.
{"formula": "Ba(IO3)2", "space_group": "C2/c", "property": "Seebeck coefficient against doping and temperature", "of": {"carriers": "holes"}, "method": {"name": "Boltzmann equation at a constant relaxation time, on r²SCAN's bands with spin–orbit coupling", "program": "The DFT code and BoltzTraP2 26.3.1", "known_error": "In our only tests with gaps over 1 eV in r²SCAN, on three oxides and TiCoSb, whose gaps reach 2.2 eV, it fell short of all 14 measured coefficients, typically by a third."}, "notes": ["BoltzTraP2 interpolated the bands from 211 k-points that symmetry leaves distinct, and misses further points near the edges by about 1 meV.", "Each mass is that of one parabolic band with as many holes and the same conductivity or Seebeck coefficient.", "The values without an axis are for grains of all orientations side by side. In so low a symmetry the axes are the conductivity's principal ones, which are found anew at each doping and temperature.", "While one sign of carrier conducts, the coefficient depends on how the relaxation time changes with energy, and not on its length. The second set of values has scattering in proportion to the density of states, which in doped crystals missed measurements by more, nearly always falling short, and sometimes had the wrong sign.", "Doping only moves the Fermi level in the static crystal's bands, which is crude at 10²¹ per cm³. Phonon drag and polarons are left out, and whether the crystal can be so doped or so heated isn't calculated.", "The remaining notes are on the crystal's structure and ground state.", "The gap in r²SCAN is typically 20 to 30% too narrow, by our tests."], "caution": "Some of these results are doubtful; see the notes after them.", "structure": {"cell": {"a": 12.508, "b": 8.077, "c": 8.496, "beta": 128.44}, "sites": [["Ba", "4e", 0, 0.1386, 0.25], ["I", "8f", 0.1822, 0.4703, 0.6934], ["O", "8f", 0.0834, 0.3416, 0.0783], ["O", "8f", 0.1465, 0.055, 0.6506], ["O", "8f", 0.1842, 0.3991, 0.4926]], "relaxed_in": "r²SCAN", "starting_structure": "a calculated one from the Materials Project"}, "values": {"net_doping_per_cm3": [1e+18, 1e+19, 1e+20, 1e+21], "seebeck_coefficient_microvolt_per_K": {"300 K": [683, 485, 289, 116], "600 K": [764, 566, 368, 177], "900 K": [800, 602, 404, 206]}, "seebeck_coefficient_with_scattering_by_density_of_states_microvolt_per_K": {"300 K": [634, 436, 241, 65], "600 K": [713, 515, 317, 127], "900 K": [758, 559, 361, 165]}, "seebeck_coefficient_by_axis_microvolt_per_K": {"best conducting": {"300 K": [690, 492, 296, 124], "600 K": [770, 572, 374, 181], "900 K": [801, 603, 404, 206]}, "second": {"300 K": [656, 458, 262, 78], "600 K": [731, 532, 335, 144], "900 K": [800, 602, 405, 216]}, "third": {"300 K": [656, 458, 260, 67], "600 K": [737, 539, 342, 158], "900 K": [790, 592, 394, 204]}}, "conductivity_over_relaxation_time_1e18_per_ohm_m_s": {"300 K": [0.011, 0.11, 1.1, 9.5], "600 K": [0.0084, 0.083, 0.83, 7.4], "900 K": [0.0062, 0.062, 0.61, 5.6]}, "conductivity_over_relaxation_time_by_axis_1e18_per_ohm_m_s": {"best conducting": {"300 K": [0.026, 0.26, 2.6, 24], "600 K": [0.021, 0.21, 2.1, 19], "900 K": [0.016, 0.16, 1.6, 14]}, "second": {"300 K": [0.0036, 0.035, 0.34, 2.5], "600 K": [0.0021, 0.021, 0.2, 1.6], "900 K": [0.0014, 0.014, 0.14, 1.2]}, "third": {"300 K": [0.0034, 0.034, 0.33, 2.3], "600 K": [0.002, 0.02, 0.19, 1.5], "900 K": [0.0014, 0.014, 0.13, 1.2]}}, "fermi_level_below_the_valence_band_top_eV": {"300 K": [-0.14, -0.09, -0.02, 0.06], "600 K": [-0.35, -0.23, -0.11, 0.03], "900 K": [-0.58, -0.4, -0.22, -0.03]}, "conductivity_mass_in_electron_masses": {"300 K": [2.6, 2.6, 2.6, 3.0], "600 K": [3.4, 3.4, 3.4, 3.8], "900 K": [4.6, 4.6, 4.6, 5.0]}, "seebeck_mass_in_electron_masses": {"300 K": [4.4, 4.3, 4.3, 4.3], "600 K": [4.1, 4.1, 4.1, 3.9], "900 K": [3.6, 3.6, 3.6, 3.4]}, "highest_power_factor_over_relaxation_time_1e10_W_per_m_K2_s": {"300 K": 13, "600 K": 23, "900 K": 24}, "doping_at_that_power_factor_per_cm3": {"300 K": 5e+20, "600 K": 1e+21, "900 K": 1e+21}, "seebeck_coefficient_at_that_power_factor_microvolt_per_K": {"300 K": 156, "600 K": 180, "900 K": 206}, "gap_of_these_bands_eV": 4.09}, "ground_state": {"method": "r²SCAN", "program": "dft", "energy_above_hull_meV_per_atom": 0, "magnetic_order": "none"}, "notes_on_the_results": {"notes": ["The bands have a gap of 4.09 eV, against a gap of 4.13 eV without spin–orbit coupling.", "Within 0.3 eV of their top, the valence bands have maxima at a point near k = (0.33, 0, −0.02) (2 valleys), at the zone-boundary point k = (0.5, 0.5, 0) (2 valleys, 0.11 eV lower), at Γ (one valley, 0.12 eV lower) and at Γ (one valley, 0.18 eV lower). Here k is in the reciprocal axes of the conventional cell. Valleys with a barrier of under 15 meV between them count as one.", "The highest power factor is sought among the dopings of 10¹⁷ to 10²¹ per cm³ that give the coefficient the carriers' own sign, and leave the Fermi level within 0.5 eV of the gap. At 900 K it is still rising at one of those limits."]}, "run_times": {"this_property": ["r²SCAN+SOC single point with band energies, 3 runs (18 atoms, 3×3×3 k-mesh): from 17 s (bands at 39 k-points) to 1.9 min (bands at 146 k-points) on 16 vCPUs, summing to 2.8 min.", "BoltzTraP2, band interpolation and Boltzmann transport (18 atoms, 20 bands, 211 irreducible k-points): 9 s on 4 vCPUs (AMD EPYC).", "BoltzTraP2, band interpolation and search for valleys (18 atoms, 20 bands, 211 irreducible k-points): 3 s on 4 vCPUs (AMD EPYC).", "Together these used 46 vCPU-minutes."]}}